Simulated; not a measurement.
{"formula": "YPd7Ga2", "space_group": "I4/mmm", "property": "relaxed structure and formation energy", "method": {"name": "r²SCAN", "program": "dft", "known_error": "On alloys and other crystals with few anions or none in our tests, it missed measured formation enthalpies by 0.05 eV per atom and volumes by 1.5% on average. Its competing phases and elements may have used any of our builds. Put on one zero, their energies agreed within 0.13 meV per atom in nine of ten, but about one magnetic run in fifty ended in another state."}, "notes": ["A learned potential took the relaxation's first steps, and DFT finished it. No distortion of lower symmetry was looked for, except any that an order of spins or orbitals brings, so the crystal may be unstable against one.", "The hull is built from a list of measured and predicted phases of these elements, in the same method. Most of those were relaxed by a learned potential and then loosely by DFT, which in a few left the potential's cell as it was.", "In our tests the cohesive energies of 22 transition metals missed by 0.4 eV per atom on average, and a compound carries its elements' errors in proportion.", "The states at the Fermi level are averaged over about 0.1 eV.", "A label such as Pd1 counts that element's sites, in the structure's order.", "The formation energy is relative to hcp Y (ferromagnetic in r²SCAN, unlike the real metal; the moments lower that metal by about 40 meV per Y atom), fcc Pd (ferromagnetic in r²SCAN, unlike the real metal; the moments lower that metal by about 10 meV per Pd atom) and α-Ga.", "Our list of phases has no other structure of this formula, so none was compared."], "structure": {"cell": {"a": 4.089, "c": 19.907}, "sites": [["Y", "2a", 0, 0, 0], ["Pd", "2b", 0, 0, 0.5], ["Pd", "4d", 0, 0.5, 0.25], ["Pd", "8g", 0, 0.5, 0.1035], ["Ga", "4e", 0, 0, 0.3234]], "relaxed_in": "r²SCAN", "before_relaxation": {"source": "a calculated one from the Alexandria database", "space_group": "I4/mmm", "cell": {"a": 4.126, "c": 20.135}, "sites": [["Y", "2a", 0, 0, 0], ["Pd", "2b", 0, 0, 0.5], ["Pd", "4d", 0, 0.5, 0.25], ["Pd", "8g", 0, 0.5, 0.103], ["Ga", "4e", 0, 0, 0.3241]]}}, "values": {"formation_energy_eV_per_atom": -0.686, "energy_above_hull_meV_per_atom": 54, "cohesive_energy_eV_per_atom": 4.54, "band_gap_eV": 0.0, "states_at_fermi_level_per_eV_per_atom": 0.17, "unenhanced_sommerfeld_coefficient_mJ_per_K2_per_mol_of_atoms": 0.39, "density_g_per_cm3": 9.71, "volume_Å3_per_atom": 16.64, "magnetic_order": "none", "dimensions_of_bonding": 3, "is_polar": false, "nearest_neighbours_Å": {"Pd–Ga": 2.51, "Y–Pd": 2.89}, "neighbours": {"Y": "12 Pd (4 at 2.89 and 8 at 2.90 Å) [cuboctahedron]", "Pd1": "4 Y at 2.89 Å and 8 Pd at 2.90 Å [cuboctahedron]", "Pd2": "4 Ga at 2.51 Å and 6 Pd (4 at 2.89 and 2 at 2.92 Å)", "Pd3": "2 Ga at 2.51 Å (109° apart), 7 Pd (4 at 2.89, 2 at 2.90 and 1 at 2.92 Å) and 2 Y at 2.90 Å", "Ga": "8 Pd at 2.51 Å [cube]"}, "lowest_mixture_of_other_formulas": [{"formula": "Pd2Ga", "space_group": "Pnma", "share_of_atoms": 0.6, "formation_energy_eV_per_atom": -0.645, "structure_is_from": "the Materials Project"}, {"formula": "YPd3", "space_group": "Pm-3m", "share_of_atoms": 0.4, "formation_energy_eV_per_atom": -0.883, "structure_is_from": "the Materials Project"}], "energy_above_that_mixture_meV_per_atom": 54}, "notes_on_the_results": {"notes": ["No lower state came from starting with parallel spins."]}, "run_times": {"relaxation_and_ground_state": ["The learned potential PET-MAD, first guess at the structure, which DFT may not use (10 atoms): 11 s on 4 vCPUs (AMD EPYC).", "r²SCAN single point, 5 runs (10 atoms): from 8 s (243 k-points, light settings) to 26 s (576 k-points) on 4 vCPUs (Intel Xeon), summing to 92 s.", "r²SCAN relaxation (10 atoms, 243 k-points, 6 steps): 6 s on 16 vCPUs (AMD EPYC).", "r²SCAN single point with band energies (10 atoms, 256 k-points, bands at 157 k-points): 12 s on 16 vCPUs (Intel Xeon).", "Together these used 12 vCPU-minutes."]}}